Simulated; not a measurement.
{"formula": "SrCuSb", "space_group": "P6_3/mmc", "property": "refractive index and optical absorption", "method": {"name": "r²SCAN+rVV10 by independent particles, moved to HSE06's gap, without excitons, local fields, phonons or spin–orbit coupling", "program": "dft", "known_error": "In our tests on 54 crystals with direct gaps over 1.2 eV, it missed the refractive index measured below the gap by 3% on average, while Abbe numbers were about a quarter too high, and absorption near the edge was often only half the measured."}, "notes": ["If p, d or f levels of Sb form a band edge, spin–orbit coupling mixes them, which can brighten a weak or forbidden transition, though not one that parity forbids, and can shrink the spread between polarisations.", "The onsets share the error of HSE06's gap. In our tests on 80 compounds of Cu or Ag, HSE06 missed the measured gap by 0.35 eV on average, and was usually too narrow."], "caution": "Some of these results are doubtful; see the notes after them.", "structure": {"cell": {"a": 4.494, "c": 8.807}, "sites": [["Sr", "2a", 0, 0, 0], ["Cu", "2c", "1/3", "2/3", 0.25], ["Sb", "2d", "1/3", "2/3", 0.75]], "relaxed_in": "r²SCAN+rVV10", "starting_structure": "a calculated one from the Materials Project"}, "values": {"refractive_index_at_long_wavelengths": 3.48, "electronic_permittivity": 12.1, "refractive_index_at_589_nm": 5.77, "refractive_index_at_589_nm_by_polarisation": {"across c": 5.98, "along c": 5.34}, "birefringence_at_long_wavelengths": 0.479, "birefringence_at_589_nm": 0.634, "abbe_number": null, "onset_of_direct_absorption_at_1_per_μm_eV": 1.56, "onset_above_band_gap_eV": 1.16, "onset_of_direct_absorption_at_10_per_μm_eV": 2.02, "direct_absorption_at_589_nm_per_μm": 24, "efficiency_of_an_ideal_solar_cell_0.5_μm_thick_by_direct_absorption_percent": 3.6}, "ground_state": {"method": "r²SCAN+rVV10", "program": "dft", "energy_above_hull_meV_per_atom": 0, "magnetic_order": "none"}, "notes_on_the_results": {"notes": ["Every transition is moved up by 0.22 eV, which makes the least direct gap 0.99 eV, as in HSE06. The band gap in HSE06 is 0.40 eV, and without phonons nothing is absorbed between the two.", "The transition across r²SCAN+rVV10's least direct gap, at Γ, is weak: its Kane energy 2|p|²/m is 0.05 eV, as a mean over polarisations (0.08 across c and 0.00 along c). That is summed over the 2 transitions within about 0.03 eV of the lowest. The first transition at that point whose mean Kane energy is 1 eV or more lies 0.56 eV higher.", "Direct absorption that is under 1 per μm, but can still matter in a thick piece, begins at the least direct gap of 0.99 eV.", "Some polarisation reaches 1 per μm at 1.54 eV, and at 1.99 eV all of them do, a spread of 0.44 eV. By axis, it is first reached at 1.54 eV across c and 1.99 eV along c.", "Up to 8 eV, the mean ε₂, smoothed, has peaks of 27 at 2.4 eV, 11 at 4.0 eV and 7.4 at 5.8 eV.", "Light of 589 nm lies above the direct gap, so the index there is the real part of a complex one, which we haven't tested and which can change fast with the wavelength. The mean index doesn't rise from 656 nm to 486, where it is 4.79 and 4.06, so it has no Abbe number.", "Sunlight (AM1.5G) offers 66.9 mA/cm² above the band gap of 0.40 eV, of which a film 500 nm thick on a mirror, with no reflection at its front, absorbs 28.3. With only the radiative loss of a perfect absorber with that gap, a film's efficiency would be 3.6%. That counts only direct absorption. With so indirect a gap a real film also absorbs with a phonon's help, as silicon does, and could be far more efficient.", "Spin–orbit coupling, which is left out, narrows the least direct gap by 0.18 eV, and may move the onsets by as much. A solar cell's efficiency could be far from this one.", "The remaining notes are on the crystal's structure and ground state.", "In r²SCAN+rVV10, a gap as narrow as this crystal's is often half the real one, or less."]}, "run_times": {"this_property": ["HSE06 single point with band energies, 2 runs (6 atoms, 108 k-points): 18 s (bands at 1 k-point) and 29 s (bands at 3 k-points) on 16 vCPUs (AMD EPYC).", "r²SCAN+rVV10 single point with independent-particle optics, 2 runs (6 atoms, 256 k-points): 12 s (1 k-point for the optics, 20 empty bands) and 2.5 min (39 empty bands) on 4 vCPUs (AMD EPYC).", "Together these used 24 vCPU-minutes."]}}